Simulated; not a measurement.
{"formula": "BaRhAl6", "space_group": "P4/mmm", "property": "relaxed structure and formation energy", "method": {"name": "r²SCAN", "program": "dft", "known_error": "On alloys and other crystals with few anions or none in our tests, it missed measured formation enthalpies by 0.05 eV per atom and volumes by 1.5% on average. Its competing phases and elements may have used any of our builds. Put on one zero, their energies agreed within 0.13 meV per atom in nine of ten, but about one magnetic run in fifty ended in another state."}, "notes": ["A learned potential took the relaxation's first steps, and DFT finished it. No distortion of lower symmetry was looked for, except any that an order of spins or orbitals brings, so the crystal may be unstable against one.", "The hull is built from a list of measured and predicted phases of these elements, in the same method. Most of those were relaxed by a learned potential and then loosely by DFT, which in a few left the potential's cell as it was.", "In our tests the cohesive energies of 22 transition metals missed by 0.4 eV per atom on average, and a compound carries its elements' errors in proportion.", "The states at the Fermi level are averaged over about 0.1 eV.", "A label such as Al1 counts that element's sites, in the structure's order.", "The formation energy is relative to bcc Ba, fcc Rh and fcc Al.", "Our list of phases has no other structure of this formula, so none was compared."], "values": {"formation_energy_eV_per_atom": -0.444, "energy_above_hull_meV_per_atom": 82, "cohesive_energy_eV_per_atom": 4.07, "band_gap_eV": 0.0, "states_at_fermi_level_per_eV_per_atom": 0.36, "unenhanced_sommerfeld_coefficient_mJ_per_K2_per_mol_of_atoms": 0.85, "density_g_per_cm3": 4.08, "volume_Å3_per_atom": 20.46, "magnetic_order": "none", "dimensions_of_bonding": 3, "is_polar": false, "nearest_neighbours_Å": {"Rh–Al": 2.57, "Al–Al": 2.67, "Ba–Al": 3.36}, "neighbours": {"Ba": "16 Al (8 at 3.36 and 8 at 3.67 Å)", "Rh": "8 Al at 2.57 Å [cube]", "Al1": "5 Al (1 at 2.67 and 4 at 2.71 Å) and 4 Ba at 3.36 Å", "Al2": "2 Rh at 2.57 Å, 7 Al (1 at 2.69, 2 at 2.71 and 4 at 3.09 Å) and 2 Ba at 3.67 Å"}, "lowest_mixture_of_other_formulas": [{"formula": "BaRh2Al9", "space_group": "P6/mmm", "share_of_atoms": 0.75, "formation_energy_eV_per_atom": -0.606, "structure_is_from": "OQMD"}, {"formula": "BaAl4", "space_group": "I4/mmm", "share_of_atoms": 0.163, "formation_energy_eV_per_atom": -0.28, "structure_is_from": "the Materials Project"}, {"formula": "Ba21Al40", "space_group": "P31m", "share_of_atoms": 0.087, "formation_energy_eV_per_atom": -0.298, "structure_is_from": "the Materials Project"}], "energy_above_that_mixture_meV_per_atom": 82}, "structure": {"cell": {"a": 4.369, "c": 8.578}, "sites": [["Ba", "1a", 0, 0, 0], ["Rh", "1b", 0, 0, 0.5], ["Al", "2h", 0.5, 0.5, 0.1554], ["Al", "4i", 0, 0.5, 0.3431]], "relaxed_in": "r²SCAN", "before_relaxation": {"source": "a guess, made by putting other elements into a known structure and scaling its cell", "space_group": "P4/mmm", "cell": {"a": 4.372, "c": 8.646}, "sites": [["Ba", "1a", 0, 0, 0], ["Rh", "1b", 0, 0, 0.5], ["Al", "2h", 0.5, 0.5, 0.1495], ["Al", "4i", 0, 0.5, 0.3413]]}}, "notes_on_the_results": {"notes": ["No moments survive from a start with parallel spins."]}, "run_times": {"relaxation_and_ground_state": ["The learned potential PET-MAD, first guess at the structure, which DFT may not use (8 atoms): 13 s on 4 vCPUs (Intel Xeon).", "r²SCAN single point, 4 runs (8 atoms): from 4 s (192 k-points, light settings) to 6 s (192 k-points, spin-polarised, light settings) on 4 vCPUs (AMD EPYC), summing to 21 s.", "r²SCAN relaxation (8 atoms, 216 k-points, 5 steps): 7 s on 4 vCPUs (AMD EPYC).", "r²SCAN single point with band energies (8 atoms, 294 k-points, bands at 144 k-points): 7 s on 4 vCPUs (AMD EPYC).", "Together these used 3.2 vCPU-minutes."]}}